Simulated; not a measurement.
{"material": "amorphous SiO₂/largely crystalline HfO₂ with an oxide layer of 50% Gd and 50% Sc, at 3.6×10¹⁴ cations/cm²", "family": "thinner and thicker dipole layers between amorphous silica and largely crystalline hafnia", "design": {"dopant": "Gd", "codopant": "Sc", "share": 50, "cations": 4}, "added_cations_1e14_per_cm2": {"Gd": 1.81, "Sc": 1.81}, "method": "Learned potentials made this structure. NEP89 quenched the two films, and PET-MAD relaxed them, and then, with every mass set to 25 u, melted the middle of the stack at 5000 K, held it at 3200 K for 4.5 ps, cooled it to 1400 K in 9 ps and then to 100 K, and relaxed it. r²SCAN in VASP at 420 eV (PAW, Γ point, dipole correction) then relaxed it for up to 12 steps, towards 0.12 eV/Å. Atoms tagged 0 stayed where the potentials put them, and those tagged 2 moved as one body. A threshold shift is the vacuum step of a blank, which is the same stack with a layer of HfO₂, less this stack's. The learned potential is poor for open 4f shells, so it melted Y in place of Gd, and only the DFT relaxation tells the two apart. There Gd is trivalent, with its 4f electrons held in the core, so their levels are left out of the gap. Our DFT code has no PAW file of Eu, Gd or Yb with 4f in the core, so VASP calculated these cells. The undoped ones are our DFT code's. The blank's layer has as many cations as this one. What HSE06 adds to the blank is taken from a blank with eight. No cell was tested for whether bonds still join the silica to the hafnia.", "check_against_measurements": "At this dose the method failed its check. With La, Al and Y, mean shifts from the blank were 0.165 V off, where predicting no shift gives 0.166, though the three came out in the measured order. From the stack with no layer, which wasn't the check's zero, they were 0.05 V off. The measured values were interpolated or scaled from other doses, and the other elements and quantities are unchecked at this one. Measured with Gd alone, in other stacks: about −0.35 V from a cap of unknown dose, though +0.11 V without the gate's silicon overlayer (Caraveo-Frescas et al., Applied Physics Letters, 2012). Measured with Sc alone, in other stacks: −0.05 V for a whole film of its oxide, with fixed charge taken out (Adachi et al., ECS Transactions 11(4), 157, 2007).", "limits": "There is no silicon channel, gate metal or fixed charge, and the layer was put at the interface by hand. The potentials have no explicit long-range electrostatics. PET-MAD's energies favour large dipoles more than r²SCAN's do, so it probably exaggerates differences between layers. The slab's free faces can set its gap. The melt's height is fixed by an assumed volume for each oxide, which the added thickness mostly repeats.", "note": "This is one small glass. Its step scatters from glass to glass by 0.6 to 1.2 V, depending on the layer, so only the mean of many is a prediction. A state's shares are of its weight inside VASP's PAW spheres, and another division would give other shares.", "zero_of_the_shifts": "The blank only adds HfO₂ to HfO₂, which should shift nothing, yet its vacuum step lies 0.21 ± 0.05 V from that of the stack with no layer, for an unknown cause. So the zero of these shifts is unsure by about that much, and those from the blank were mostly more negative than the measured ones. This layer's mean shift is negative from the blank and positive from the stack with no layer, so the calculation doesn't show which way it moves a threshold.", "threshold_shift_of_all_cells_V": {"mean": -0.132, "standard_error": 0.083, "cells": 128, "mean_from_the_stack_with_no_layer": 0.081}, "r2SCAN": {"vacuum_step_hafnia_less_silica_eV": -2.346, "slab_gap_eV": 3.427, "highest_filled_state_shares": {"O": 0.97, "Si": 0.01, "Hf": 0.0, "Gd": 0.02, "Sc": 0.0}, "lowest_empty_state_shares": {"O": 0.15, "Si": 0.0, "Hf": 0.85, "Gd": 0.0, "Sc": 0.0}, "threshold_shift_V": 1.157, "largest_force_left_eV_per_angstrom": 0.122, "dopants": {"Gd": {"effective_coordination_number": 5.18, "oxygen_bond_angstrom": 2.262, "share_of_its_oxygens_on_Si": 0.5, "share_of_its_oxygens_on_Hf": 0.58}, "Sc": {"effective_coordination_number": 4.36, "oxygen_bond_angstrom": 2.054, "share_of_its_oxygens_on_Si": 0.7, "share_of_its_oxygens_on_Hf": 0.4}}, "Si_O_Si_bridges": 42, "oxygens_on_one_Si": 12, "O_O_bonds": 0}, "structure_from_the_learned_potentials": {"cell_angstrom": [10.5, 10.5, 28.0], "elements": "O O Si O O O O O O O Si O O O Si Si O O Si Si O O Si Si O O Si O Si Si O Si Si Si Si Si O Si Si O Si O Si O O O O O Si O O O O O O Si O O O O O O O Si O O Si O O O O O O Hf Hf Hf O O O Hf O O O O O Hf O O O Hf Hf Hf O O O Hf O O O O O Hf O O O O O O O Hf O O O O Hf O Hf O O Hf Hf O O O Hf O O O O O Hf O Hf Hf Hf Hf O Hf O O O Hf O Hf O O O O Gd Gd Sc O O Sc", "tags": "1010001011010010111101101000001110001111111110101111000010000010000101112211222121112211111212222121121221212212111112122111222222211112111222211111111111", "positions_angstrom": [[8.666, 8.778, 10.317], [10.096, 2.97, 6.325], [9.58, 7.064, 13.983], [10.276, 7.886, 8.448], [8.275, 9.634, 7.805], [0.673, 5.413, 7.566], [8.31, 4.756, 10.656], [6.567, 9.819, 5.66], [0.364, 4.175, 11.092], [9.637, 1.892, 13.878], [7.968, 6.648, 6.674], [9.981, 5.615, 16.88], [10.433, 0.871, 7.869], [6.603, 4.826, 8.666], [5.959, 7.37, 12.245], [10.237, 1.318, 6.315], [3.712, 2.646, 11.428], [5.615, 1.112, 12.328], [5.252, 2.704, 11.937], [1.685, 5.107, 10.818], [8.426, 7.992, 5.818], [5.134, 8.799, 12.282], [4.566, 10.318, 12.52], [3.906, 7.888, 8.224], [1.158, 6.4, 10.014], [9.047, 0.356, 5.69], [1.273, 0.52, 8.7], [5.052, 3.951, 6.844], [8.095, 9.594, 6.192], [8.754, 8.41, 8.756], [5.499, 6.473, 13.499], [2.664, 9.244, 10.668], [3.119, 2.758, 9.909], [2.573, 0.771, 6.16], [4.541, 2.48, 7.295], [5.128, 10.182, 6.325], [9.499, 5.623, 13.302], [9.644, 1.165, 12.363], [8.565, 8.978, 11.926], [9.745, 8.382, 12.922], [6.742, 4.941, 10.295], [2.195, 8.379, 11.916], [0.361, 2.102, 14.957], [2.669, 4.31, 9.794], [2.254, 5.377, 12.278], [2.347, 10.496, 7.596], [4.076, 0.137, 14.081], [4.578, 6.407, 8.075], [9.498, 3.672, 10.389], [9.263, 2.238, 11.153], [6.08, 6.314, 10.954], [6.064, 3.571, 10.862], [7.896, 7.128, 8.243], [5.435, 1.147, 7.007], [3.135, 2.264, 6.499], [9.962, 4.317, 7.287], [7.443, 7.957, 12.439], [4.354, 2.448, 8.902], [2.32, 7.533, 7.985], [6.473, 6.124, 6.317], [8.878, 5.3, 6.564], [1.109, 0.936, 5.48], [3.823, 8.542, 9.706], [0.96, 6.769, 8.46], [9.624, 3.639, 8.734], [4.681, 8.892, 7.21], [5.628, 5.337, 7.467], [1.838, 1.858, 9.466], [3.78, 10.468, 5.401], [8.422, 0.046, 12.262], [1.078, 3.51, 14.764], [1.386, 9.83, 9.796], [5.69, 5.659, 20.588], [6.944, 2.157, 22.17], [8.637, 3.981, 16.932], [5.657, 4.962, 14.74], [8.413, 5.661, 20.775], [5.69, 2.157, 20.588], [5.652, 0.408, 22.545], [3.171, 7.508, 16.904], [5.651, 7.414, 22.544], [1.723, 7.595, 18.304], [7.066, 0.797, 15.229], [7.372, 4.386, 15.463], [0.398, 3.909, 22.536], [9.529, 7.409, 21.063], [10.025, 2.252, 16.492], [9.775, 7.316, 18.94], [7.639, 5.409, 17.962], [2.909, 0.26, 16.334], [5.732, 1.878, 18.382], [6.947, 9.156, 22.17], [4.664, 1.528, 16.685], [3.165, 2.16, 20.784], [5.693, 9.154, 20.586], [9.527, 3.909, 21.062], [0.398, 0.408, 22.537], [2.291, 8.835, 15.712], [8.414, 9.158, 20.776], [4.238, 3.749, 15.397], [9.51, 9.092, 17.028], [4.277, 7.412, 21.074], [6.89, 0.155, 18.273], [8.094, 7.407, 22.593], [2.839, 3.909, 22.596], [4.423, 7.373, 18.906], [5.651, 3.911, 22.545], [1.279, 0.743, 15.067], [8.092, 3.909, 22.588], [1.69, 9.158, 22.17], [9.841, 3.789, 18.801], [0.397, 7.409, 22.537], [4.902, 6.072, 16.562], [7.472, 2.55, 17.667], [5.784, 5.888, 18.375], [4.797, 3.922, 18.581], [0.7, 2.194, 18.439], [0.441, 5.653, 20.58], [1.862, 3.923, 18.782], [1.691, 5.657, 22.168], [6.946, 5.659, 22.17], [2.193, 2.205, 17.014], [4.453, 0.416, 19.062], [8.498, 7.34, 15.162], [9.528, 0.41, 21.064], [3.162, 9.162, 20.784], [2.838, 0.41, 22.599], [3.163, 5.661, 20.782], [0.437, 2.157, 20.582], [8.094, 0.408, 22.591], [4.279, 0.41, 21.075], [9.874, 0.54, 18.912], [8.642, 7.225, 17.136], [0.381, 9.197, 18.491], [5.553, 9.221, 18.504], [4.279, 3.912, 21.073], [6.856, 7.752, 17.96], [3.274, 3.855, 17.094], [2.289, 5.596, 16.893], [0.44, 9.154, 20.582], [8.411, 2.158, 20.776], [1.692, 2.159, 22.168], [2.837, 7.409, 22.597], [0.784, 5.643, 18.426], [4.339, 9.229, 16.957], [3.466, 0.015, 11.352], [5.607, 3.358, 13.384], [0.656, 7.087, 14.479], [1.29, 9.232, 13.605], [8.409, 0.56, 16.78], [0.9, 5.169, 13.674], [0.511, 0.364, 12.336], [1.766, 0.02, 17.985], [5.491, 1.617, 14.708]]}, "structure_after_r2SCAN": {"cell_angstrom": [10.5, 10.5, 28.0], "elements": "O O Si O O O O O O O Si O O O Si Si O O Si Si O O Si Si O O Si O Si Si O Si Si Si Si Si O Si Si O Si O Si O O O O O Si O O O O O O Si O O O O O O O Si O O Si O O O O O O Hf Hf Hf O O O Hf O O O O O Hf O O O Hf Hf Hf O O O Hf O O O O O Hf O O O O O O O Hf O O O O Hf O Hf O O Hf Hf O O O Hf O O O O O Hf O Hf Hf Hf Hf O Hf O O O Hf O Hf O O O O Gd Gd Sc O O Sc", "tags": "1010001011010010111101101000001110001111111110101111000010000010000101112211222121112211111212222121121221212212111112122111222222211112111222211111111111", "positions_angstrom": [[8.614, 8.765, 10.304], [10.096, 2.97, 6.325], [9.414, 6.912, 13.851], [10.276, 7.886, 8.448], [8.275, 9.634, 7.805], [0.673, 5.413, 7.566], [8.281, 4.745, 10.649], [6.567, 9.819, 5.66], [0.329, 4.169, 11.123], [9.538, 1.837, 13.769], [7.968, 6.648, 6.674], [9.795, 5.445, 16.68], [10.433, 0.871, 7.869], [6.603, 4.826, 8.666], [5.809, 7.315, 12.194], [10.237, 1.318, 6.315], [3.676, 2.635, 11.394], [5.49, 1.043, 12.302], [5.225, 2.637, 11.849], [1.672, 5.091, 10.798], [8.426, 7.992, 5.818], [4.976, 8.74, 12.242], [4.426, 10.254, 12.482], [3.906, 7.888, 8.224], [1.125, 6.378, 10.012], [9.047, 0.356, 5.69], [1.273, 0.52, 8.7], [5.052, 3.951, 6.844], [8.095, 9.594, 6.192], [8.754, 8.41, 8.756], [5.339, 6.43, 13.452], [2.604, 9.203, 10.612], [3.097, 2.753, 9.876], [2.573, 0.771, 6.16], [4.541, 2.48, 7.295], [5.128, 10.182, 6.325], [9.298, 5.477, 13.166], [9.52, 1.103, 12.262], [8.42, 8.946, 11.89], [9.577, 8.285, 12.866], [6.711, 4.887, 10.283], [2.139, 8.285, 11.821], [0.277, 1.988, 14.83], [2.637, 4.3, 9.763], [2.237, 5.333, 12.267], [2.347, 10.496, 7.596], [3.891, 0.054, 14.028], [4.578, 6.407, 8.075], [9.463, 3.664, 10.372], [9.204, 2.215, 11.085], [5.981, 6.219, 10.944], [6.085, 3.46, 10.784], [7.896, 7.128, 8.243], [5.435, 1.147, 7.007], [3.135, 2.264, 6.499], [9.962, 4.317, 7.287], [7.275, 7.94, 12.367], [4.354, 2.448, 8.902], [2.32, 7.533, 7.985], [6.473, 6.124, 6.317], [8.878, 5.3, 6.564], [1.109, 0.936, 5.48], [3.821, 8.552, 9.697], [0.96, 6.769, 8.46], [9.624, 3.639, 8.734], [4.681, 8.892, 7.21], [5.628, 5.337, 7.467], [1.818, 1.852, 9.468], [3.78, 10.468, 5.401], [8.269, 0.017, 12.218], [1.055, 3.369, 14.64], [1.341, 9.796, 9.752], [5.521, 5.475, 20.338], [6.776, 1.973, 21.919], [8.463, 3.821, 16.8], [5.522, 4.871, 14.613], [8.244, 5.477, 20.524], [5.522, 1.974, 20.337], [5.484, 0.224, 22.294], [2.994, 7.337, 16.744], [5.482, 7.23, 22.294], [1.555, 7.417, 18.136], [6.888, 0.724, 15.028], [7.213, 4.301, 15.351], [0.229, 3.726, 22.286], [9.36, 7.225, 20.812], [9.918, 2.14, 16.341], [9.605, 7.144, 18.719], [7.471, 5.234, 17.828], [2.788, 0.1, 16.156], [5.571, 1.696, 18.165], [6.778, 8.972, 21.919], [4.509, 1.343, 16.52], [2.996, 1.976, 20.533], [5.525, 8.97, 20.336], [9.359, 3.725, 20.811], [0.23, 0.225, 22.286], [2.072, 8.68, 15.622], [8.246, 8.974, 20.525], [4.184, 3.547, 15.27], [9.35, 8.887, 16.817], [4.108, 7.228, 20.824], [6.714, -0.025, 18.01], [7.926, 7.223, 22.342], [2.671, 3.725, 22.346], [4.245, 7.201, 18.681], [5.483, 3.728, 22.294], [1.134, 0.598, 14.933], [7.924, 3.725, 22.338], [1.521, 8.974, 21.919], [9.664, 3.62, 18.613], [0.229, 7.225, 22.286], [4.709, 5.9, 16.383], [7.302, 2.378, 17.476], [5.613, 5.71, 18.171], [4.6, 3.753, 18.374], [0.563, 1.989, 18.218], [0.272, 5.469, 20.33], [1.668, 3.755, 18.533], [1.522, 5.473, 21.918], [6.778, 5.475, 21.919], [2.08, 2.025, 16.832], [4.291, 0.224, 18.831], [8.305, 7.177, 15.006], [9.359, 0.226, 20.813], [2.994, 8.978, 20.533], [2.67, 0.226, 22.348], [2.995, 5.477, 20.532], [0.269, 1.973, 20.331], [7.925, 0.224, 22.341], [4.11, 0.226, 20.825], [9.707, 0.348, 18.694], [8.456, 7.045, 16.96], [0.226, 9.026, 18.25], [5.397, 9.048, 18.267], [4.111, 3.728, 20.822], [6.669, 7.555, 17.759], [3.083, 3.713, 16.878], [2.103, 5.45, 16.681], [0.271, 8.97, 20.331], [8.242, 1.974, 20.525], [1.523, 1.975, 21.918], [2.668, 7.225, 22.347], [0.605, 5.474, 18.199], [4.179, 9.045, 16.737], [3.338, -0.004, 11.322], [5.575, 3.33, 13.268], [0.492, 6.903, 14.327], [1.139, 9.096, 13.49], [8.278, 0.392, 16.526], [0.726, 4.985, 13.484], [0.355, 0.255, 12.21], [1.579, -0.106, 17.806], [5.308, 1.604, 14.586]]}, "run_times": ["melt and quench of 2 cells with the learned potential PET-MAD, 64 runs (154 atoms): 2,725 to 5,747 s each on 4 vCPUs (AMD EPYC, Intel Xeon).", "r²SCAN relaxation in VASP, 128 runs (154 atoms): 889 to 4,118 s each on 16 vCPUs (AMD EPYC, Intel Xeon).", "HSE06 single point in VASP, 4 runs (154 atoms): 1,072 to 1,148 s each on 16 vCPUs (AMD EPYC, Intel Xeon)."]}